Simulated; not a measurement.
{"film": "amorphous Na₂Si₂O₅", "guest": "Ba", "charge": "+2", "method": "Plane-wave PAW DFT in our DFT code, at Γ, in fixed periodic cells with one added atom of the guest. Many starts were proposed by a learned potential, and r²SCAN found every structure here, with a cutoff of 330 eV, coarse grids and a held total spin. Energies are single points at those structures, with a free spin and the program's search for lower electronic states, in r²SCAN, r²SCAN+rVV10 and PBEsol at 570 eV, and in HSE06 and DD-PBE0 at 510 eV. (The cutoffs are smooth, and the program's warnings quote their upper ends, 10% higher.) Another method may prefer another site, spin or path than r²SCAN's. DD-PBE0 is PBE0 with 1/ε∞ of exact exchange, here 0.44. A full shell with a wide gap was tested for a magnetic state only in r²SCAN. There is no spin–orbit coupling, and no thermal or zero-point term. A cell's highest filled and lowest empty Kohn–Sham levels are given where they lie at the guest, shifted for its images, which can put them outside the gap.", "cells": "The film is modelled by 6 periodic cells, with no surface, which were chosen from 8 for a low energy, a wide gap and few dangling bonds. First the learned potential PET-MAD-S 1.6 quenched them from the melt at a median rate of about 70 K/ps, with springs to keep hot anions from pairing. r²SCAN, in an earlier build of our DFT code, then aged each by keeping whichever of over 100 local disturbances lowered it, and r²SCAN+rVV10 relaxed it to zero stress. This record uses 2 of them.", "check_against_measurements": "This film and charge haven't been checked. In the method's main check, which it missed, singly charged ions' barriers in SiO₂ and As₂Se₃ were about a quarter too low. Six looser comparisons were from 56% too low to 31% too high, and four disputed or doubtful measurements were missed by factors of 2 to 9.", "known_errors": "Cells' barriers scatter by a median 21% of their mean. A missed chain leaves a barrier too high, and a missed site too low. Searched twice as hard from another seed, 11 barriers under 2.8 eV moved by a mean of 7% (37% at worst). Higher ones are usually too high: 11 moved by a mean of 12% (39% at worst), mostly downwards. The RPA, at r²SCAN's structures, differed from 113 full shells' barriers by a mean of 4%, and VASP's r²SCAN from 14 barriers by 1%. In cells four times as large, 9 barriers at charge +1 moved by a mean of 1.4%, and 3 other saddles weren't found again. Real films have rarer and deeper traps, and other defects, than a few small cells do.", "film_alone": {"atoms_in_a_cell": {"Na": 24, "O": 60, "Si": 24}, "density_g_per_cm3": 2.49, "r²SCAN_permittivity_at_Γ_as_a_median_of_three_cells": {"static": 5.92, "optical": 2.27}, "gap_at_Γ_eV": {"r²SCAN": 4.28, "r²SCAN+rVV10": 4.16, "PBEsol": 3.69, "HSE06": 5.36, "DD-PBE0": 8.0}}, "definitions": "A cell's barrier is the highest top on the lowest chain of hops found that takes the guest from its lowest site to a site at least 10 Å away, and counts from the lowest site. The search, in r²SCAN, pulled the guest from the low sites in many directions, ran elastic bands between some of them, converged the saddles that mattered, and relaxed to both sides of each. The other methods were run only at the first site and r²SCAN's one or two highest tops, so they can miss their own highest. It's that atom's own barrier, with no field and no other defect. The charge is the whole cell's, and the barrier has no correction for its images. The film's strain energy is that of its atoms as they stand, with the guest taken away, over the untouched film. Its lasting change compares the last site with the first, each emptied and relaxed. Two of the film's atoms count as bonded up to 0.33 Å over their covalent radii's sum, unless both are Si, Ge, B or P and they share two or more N, O or C neighbours. A bond is listed as broken or made only if their distance also changes by over 0.5 Å, and a metal's contacts with metals, Si or Ge aren't listed.", "this_charge's_mean_energy_over_the_stablest_at_mid-gap_eV": {"r²SCAN": 0.0, "HSE06": 0.0}, "mean_barrier_eV": {"r²SCAN": 2.02, "r²SCAN+rVV10": 2.02, "PBEsol": 1.81, "HSE06": 1.97, "DD-PBE0": 2.06}, "methods_spread_percent_of_r²SCAN's": 12, "methods_agree_on_the_cells'_order": true, "rates": {"about": "log₁₀ of the rate a second of such a move, from each method's mean barrier, with an assumed prefactor of 10¹³ a second, no field, and the film and the charge unchanged. An error of 0.2 eV is 1.5 powers of ten at 400 °C.", "100 °C": {"r²SCAN": -14.3, "r²SCAN+rVV10": -14.3, "PBEsol": -11.4, "HSE06": -13.6, "DD-PBE0": -14.8, "r²SCAN's_slowest_and_fastest_cells": [-16.3, -12.2]}, "400 °C": {"r²SCAN": -2.1, "r²SCAN+rVV10": -2.1, "PBEsol": -0.6, "HSE06": -1.7, "DD-PBE0": -2.4, "r²SCAN's_slowest_and_fastest_cells": [-3.2, -1.0]}}, "by_cell": {"cell 1": {"search": "6 paths that a learned potential proposed, 291 pulls and 14 bands met 162 sites and 47 converged saddles, in 15,466 force calls, of which the last 3,991 gained little or nothing.", "barrier_eV": {"r²SCAN": 2.17, "r²SCAN+rVV10": 2.16, "PBEsol": 1.86, "HSE06": 2.09, "DD-PBE0": 2.2}, "r²SCAN": {"lowest_site": {"film's_bonds_changed": {"broken": {"Na–O": 25}, "made": {"Na–O": 27}}, "neighbours_Å": "O 2.55, O 2.75, O 2.77, O 2.79, O 2.84, O 3.05, O 3.16, O 3.31", "guest's_Bader_charge_e": 1.67, "cell's_moment_μB": 0, "film's_strain_energy_eV": 2.75, "atoms_within_3.6_Å_of_the_guest_xyz": "O 0.48 -1.52 2.00; O -2.05 -1.75 0.53; O -2.32 0.65 -1.35; O 1.08 -1.38 -2.17; O 2.43 0.62 1.33; O 0.68 2.63 1.39; O 0.65 2.87 -1.15; O 1.06 1.16 -2.91; Si 1.83 1.79 2.22; O -2.33 0.05 2.54; Na 2.69 -1.74 1.36; Na -2.58 -1.70 -1.62; Si 0.89 -0.39 -3.38; Si -2.55 -1.52 2.00"}, "highest_top": {"distance_from_the_lowest_site_Å": 8.1, "film's_bonds_changed_since_then": {"broken": {"Na–O": 36}, "made": {"Na–O": 31, "Si–O": 1}}, "neighbours_Å": "O 2.52, O 2.58, O 2.64, O 2.68, O 2.87, Na 2.94, O 3.00", "guest's_Bader_charge_e": 1.63, "cell's_moment_μB": 0, "film's_strain_energy_eV": 4.29, "atoms_within_3.6_Å_of_the_guest_xyz": "O 1.80 1.76 -0.07; O 0.09 -2.16 1.40; O -0.73 1.66 -1.91; O 0.25 1.73 2.03; O -0.51 -2.52 -1.28; Na -0.63 -0.40 -2.84; O -2.57 -0.83 -1.31; Si 2.04 1.97 1.50; Si -0.48 -3.20 0.34; Na 0.09 3.33 -0.53; Si -2.18 -2.34 -1.21; O 2.29 0.61 2.53; Na 0.49 -0.81 3.36; O 1.65 -0.50 -3.06; O 2.36 -2.54 -0.63"}, "hops": [{"top_eV": 1.04, "neighbours_at_the_top_Å": "O 2.45, O 2.65, O 2.73, O 2.76, O 2.76, O 2.92, O 3.21", "next_site_eV": 0.64, "neighbours_there_Å": "O 2.52, O 2.70, O 2.70, O 2.71, O 2.85, O 2.93, O 3.22", "guest_moves_Å": 5.2, "film's_largest_move_Å": 4.2, "lesser_sites_passed": 4}, {"top_eV": 1.92, "neighbours_at_the_top_Å": "O 2.50, O 2.54, O 2.68, O 2.82, O 2.87, O 3.24", "next_site_eV": 1.06, "neighbours_there_Å": "O 2.57, O 2.57, O 2.59, O 2.62, O 2.75, O 3.14, O 3.16, O 3.26", "guest_moves_Å": 3.4, "film's_largest_move_Å": 3.4, "lesser_sites_passed": 1}, {"top_eV": 2.17, "neighbours_at_the_top_Å": "O 2.52, O 2.58, O 2.64, O 2.68, O 2.87, Na 2.94, O 3.00", "next_site_eV": 1.43, "neighbours_there_Å": "O 2.50, O 2.66, O 2.71, O 2.72, O 2.84, O 2.85, O 2.90, Na 3.18, O 3.25, O 3.33", "guest_moves_Å": 3.8, "film's_largest_move_Å": 3.1, "lesser_sites_passed": 2}, {"top_eV": 1.63, "neighbours_at_the_top_Å": "O 2.52, O 2.63, O 2.70, O 2.75, O 2.87, O 3.00, O 3.26, O 3.31, O 3.40, Na 3.41", "next_site_eV": 1.53, "neighbours_there_Å": "O 2.59, O 2.68, O 2.70, O 2.76, O 2.91, O 3.06, O 3.12, O 3.13, O 3.30, Na 3.34", "guest_moves_Å": 0.9, "film's_largest_move_Å": 1.7}], "film's_bonds_changed_at_the_end": {"broken": {"Na–O": 32}, "made": {"Na–O": 26}}, "lasting_change_in_the_film_eV": 0.33}}, "cell 2": {"search": "5 paths that a learned potential proposed, 237 pulls (4 of them drawing together atoms of the film that had lost a bond) and 8 bands met 131 sites and 45 converged saddles, in 13,610 force calls, of which the last 4,217 gained little or nothing.", "barrier_eV": {"r²SCAN": 1.87, "r²SCAN+rVV10": 1.87, "PBEsol": 1.76, "HSE06": 1.85, "DD-PBE0": 1.91}, "r²SCAN": {"lowest_site": {"film's_bonds_changed": {"broken": {"Na–O": 20, "Si–O": 1}, "made": {"Na–O": 16, "Si–O": 1}}, "neighbours_Å": "O 2.53, O 2.58, O 2.69, O 2.71, O 2.80, O 2.80, O 3.37", "guest's_Bader_charge_e": 1.63, "cell's_moment_μB": 0, "film's_strain_energy_eV": 3.78, "atoms_within_3.6_Å_of_the_guest_xyz": "O 1.49 -1.47 1.43; O -2.56 0.32 -0.11; O -0.61 2.30 1.24; O -0.77 -2.59 0.10; O 1.37 -1.13 -2.16; O -0.16 1.05 -2.59; Na 1.40 -2.79 -0.56; Na -1.95 2.39 -1.02; Si 0.79 -0.05 -3.18; O 2.09 2.29 1.32; Si -3.37 -0.86 -0.81; O 3.45 0.92 -0.44"}, "highest_top": {"distance_from_the_lowest_site_Å": 4.5, "film's_bonds_changed_since_then": {"broken": {"Na–O": 12}, "made": {"Na–O": 11}}, "neighbours_Å": "O 2.46, O 2.54, O 2.78, O 2.81, O 2.87, O 2.98, O 3.17, Na 3.29", "guest's_Bader_charge_e": 1.65, "cell's_moment_μB": 0, "film's_strain_energy_eV": 4.35, "atoms_within_3.6_Å_of_the_guest_xyz": "O 0.73 -1.52 1.78; O 2.32 -0.30 -0.97; O 0.65 2.64 0.58; O -1.08 1.21 -2.30; O -2.54 -0.66 -1.16; O 0.44 -2.17 -1.99; Si -2.46 0.96 -1.58; O -2.65 1.73 -0.15; Na 0.93 2.61 -1.78; Na 2.34 -2.36 0.15; Si 3.51 0.60 -0.40"}, "hops": [{"top_eV": 1.36, "neighbours_at_the_top_Å": "O 2.60, O 2.62, O 2.63, O 2.66, O 3.10, O 3.20, O 3.24", "next_site_eV": 0.97, "neighbours_there_Å": "O 2.49, O 2.62, O 2.85, O 2.87, O 2.87, O 3.23, O 3.30", "guest_moves_Å": 2.4, "film's_largest_move_Å": 3.6, "lesser_sites_passed": 4}, {"top_eV": 1.87, "neighbours_at_the_top_Å": "O 2.46, O 2.54, O 2.78, O 2.81, O 2.87, O 2.98, O 3.17, Na 3.29", "next_site_eV": 0.54, "neighbours_there_Å": "O 2.59, O 2.64, O 2.66, O 2.73, O 3.14, O 3.31", "guest_moves_Å": 4.7, "film's_largest_move_Å": 4.6, "lesser_sites_passed": 3}, {"top_eV": 1.05, "neighbours_at_the_top_Å": "O 2.58, O 2.64, O 2.66, O 2.76, O 3.14, O 3.25", "next_site_eV": 0.17, "neighbours_there_Å": "O 2.56, O 2.57, O 2.67, O 2.68, O 3.10, O 3.38", "guest_moves_Å": 0.2, "film's_largest_move_Å": 1.6, "lesser_sites_passed": 1}, {"top_eV": 1.78, "neighbours_at_the_top_Å": "O 2.67, O 2.76, O 2.84, O 2.87, O 2.89, O 2.93, O 3.04, O 3.19", "next_site_eV": 0.44, "neighbours_there_Å": "O 2.58, O 2.66, O 2.71, O 2.82, O 2.95, O 2.99, O 3.00, O 3.15", "guest_moves_Å": 5.9, "film's_largest_move_Å": 3.3, "lesser_sites_passed": 3}, {"top_eV": 1.79, "neighbours_at_the_top_Å": "O 2.44, O 2.53, O 2.58, O 2.88, O 3.28, O 3.28, Na 4.01", "next_site_eV": 1.31, "neighbours_there_Å": "O 2.37, O 2.55, O 2.68, O 2.81, O 2.92, O 3.13, Na 3.20", "guest_moves_Å": 3.4, "film's_largest_move_Å": 1.9, "lesser_sites_passed": 1}], "film's_bonds_changed_at_the_end": {"broken": {"Na–O": 18, "Si–O": 1}, "made": {"Na–O": 20, "Si–O": 1}}, "lasting_change_in_the_film_eV": -0.09}}}, "doubts": ["Some of these results are doubtful; see the notes after them."], "notes_on_the_results": {"doubts": ["In cell 1 the guest leaves the film damaged, so a lower way probably exists, which may be a collective one."]}, "run_times": ["further relaxations at one charge, in r²SCAN at the searches' cutoff, in our DFT code, 2 runs (109 atoms): 53 to 76 s each on one H100.", "a stretch of the search for hops, in r²SCAN at the searches' cutoff, in our DFT code, 4 runs (109 atoms): 303 to 1,077 s each on one H100.", "searches for saddles and their ends with a learned potential, and not DFT, 4 runs (109 atoms): 283 to 649 s each on one shared H100.", "saddles from proposed paths, in r²SCAN at the searches' cutoff, in our DFT code, 2 runs (109 atoms): 77 to 118 s each on one H100.", "bands that could complete a lower chain, in r²SCAN at the searches' cutoff, in our DFT code (109 atoms): 38 s on one H100.", "single points in r²SCAN, with the search for lower states, in our DFT code, 8 runs (108 to 109 atoms): 97 to 380 s each on 8 vCPUs (AMD EPYC 9755).", "single points in r²SCAN, then r²SCAN+rVV10, then PBEsol, with the search for lower states, in our DFT code, 5 runs (109 atoms): 74 to 120 s each on 8 vCPUs (AMD EPYC 9755).", "single points in HSE06, then DD-PBE0, with the search for lower states, in our DFT code, 5 runs (109 atoms): 14 to 24 s each on one H100.", "relaxations of the film with the guest taken out, in r²SCAN at the searches' cutoff, in our DFT code, 2 runs (108 atoms): 480 to 597 s each on 4 vCPUs (AMD EPYC 9755)."]}